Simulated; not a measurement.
{"formula": "Zr3Al4C6", "space_group": "R-3m", "property": "Bader charges", "method": {"name": "r²SCAN, with Bader's analysis of the density", "program": "our DFT code", "known_error": "In our tests on over 100 crystals, our DFT code's and VASP's mean charges of an element differed by 0.01 e in the median, and by about 0.3 e at most, in perchlorates, where our DFT code's match a calculation with all the electrons."}, "notes": ["Sites are numbered by element in the order of the structure's list, and are given only where an element's atoms differ by 0.05 e or more.", "A Bader charge is not an oxidation state: in a salt it's usually smaller, and in an alloy it also counts how the atoms share the space.", "Our own script averages the atoms' charges, and gives any maximum of the density on a bond between two like atoms of a non-metal or metalloid to those atoms.", "Electrons between the atoms, as in an electride, count as an atom's unless the density has a maximum there.", "The remaining notes are on the crystal's structure and ground state.", "A measured crystal that otherwise matches it is reported with a distortion to a lower symmetry, which the calculated one lacks."], "structure": {"cell": {"a": 3.34, "c": 49.187}, "sites": [["Zr", "3a", 0, 0, 0], ["Zr", "6c", 0, 0, 0.3885], ["Al", "6c", 0, 0, 0.148], ["Al", "6c", 0, 0, 0.2314], ["C", "6c", 0, 0, 0.0837], ["C", "6c", 0, 0, 0.192], ["C", "6c", 0, 0, 0.3055]], "relaxed_in": "r²SCAN", "starting_structure": "a calculated one from the Materials Project"}, "values": {"mean_charges_e": {"Zr": 2.02, "Al": 2.37, "C": -2.59}, "charges_of_unlike_sites_e": {"Al1": 2.39, "Al2": 2.34, "C1": -2.63, "C2": -3.1, "C3": -2.03}, "mean_basin_volumes_Å3": {"Zr": 11.5, "Al": 4.3, "C": 17.8}}, "ground_state": {"method": "r²SCAN", "program": "our DFT code", "energy_above_hull_meV_per_atom": 33, "magnetic_order": "none"}, "run_times": {"this_property": ["Our DFT code, r²SCAN single point with Bader charges (13 atoms, 625 k-points): 29 s on 4 vCPUs (AMD EPYC)."]}}